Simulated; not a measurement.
{"property": "adsorption energy", "adsorbate": "N2H4", "adsorbate_name": "hydrazine", "adsorbate_formula": "H4N2", "surface": "bare CoSi₂(111), ending in a Si–Co–Si trilayer", "series": ["Adsorption of N2H4 on bare silicides and aluminides, changing the compound"], "definition": "The energy of the slab with one adsorbate, less those of the relaxed clean slab and the free adsorbate, so that a negative one means binding. It has no zero-point, thermal or spin–orbit term.", "method": "Plane-wave PAW DFT, with a dipole correction and Gaussian smearing of 0.2 eV, extrapolated to none. r²SCAN+rVV10 relaxed the slabs at a cutoff of 570 eV with a shifted 3×3 mesh. rev-vdW-DF2, vdW-DF2 and RPBE each relaxed the lowest structure and its references again, with no search of its own (so a looser form may be lower in it) and with the slab scaled to its own lattice, at 510 eV (570 for vdW-DF2). The free adsorbate is in a box, at Γ with 0.01 eV of smearing. The DFT code's cutoffs are the middle of a smooth edge, and its single points have its search for lower electronic states. The slab's runs have no spin.", "slab": "The slab was cut from the bulk crystal, with 3 Si–Co–Si trilayers. The lowest is held at the bulk's places. Its cell has 54 Si and 27 Co, and one adsorbate on one side, which is 0.91 per nm².", "search": "The learned potential PET-MAD with D3 and another learned potential proposed poses from 208 starts and 48 further moves. DFT took a few steps in 10 trials, and went on to relax 3. The search was for the whole molecule, and didn't look for its reactions, whose products may lie much lower. Starts were put in contact, so a barrier may lie between the gas and a structure here.", "known_errors": "This sort of face wasn't checked against measurements. On others r²SCAN+rVV10 mostly bound small adsorbates too strongly, with mean errors of 23% for atoms, radicals and CO on bare metals, 31% for other molecules there and 41% on bare conducting compounds. Against the RPA on its own structures, on Cu, Ru, Mo and TiN, r²SCAN+rVV10 bound molecules more strongly by 0.42 eV on average (44%, in 38 cases), and atoms and radicals by 0.45 eV (12%, in 17). rev-vdW-DF2 did so by 21% and 13%. In 70 random cases, two searches that were at least as thorough as this one differed by over 0.05 eV in five (by up to 1.2 eV, or about 50%), and in a sixth only one of them found a minimum with the molecule whole. So a lower structure is missed in a few per cent or more. In 25 cases, 1.3 to 2 times the area moved the energy by 0.02 eV on average (1%), and 0.19 at most. On ten metallic faces two more held layers moved CO's and O's energies by 0.06 eV on average (2%), and by 0.13 at most.", "adsorption_energy_eV": {"r²SCAN+rVV10": -1.52, "rev-vdW-DF2": -1.28, "vdW-DF2": -0.79, "RPBE": -0.76}, "agreement": "The 4 functionals agree on the sign. They span 0.76 eV, or 50% of r²SCAN+rVV10's value.", "log10_of_the_desorption_rate_per_s": {"about": "Only an estimate, which takes the binding energy for the barrier. Its prefactor of 1e15 per second is assumed, and could be off by two or three powers of ten. Each 0.1 eV of error in the energy is about another, and r²SCAN+rVV10 mostly binds too strongly, so the true rate is probably higher, and may lie outside the range. A reaction may come first.", "150 °C": {"r²SCAN+rVV10": -3, "range_over_the_functionals": [-3, 6]}, "300 °C": {"r²SCAN+rVV10": 2, "range_over_the_functionals": [2, 8]}}, "in_r²SCAN+rVV10": {"geometry": {"about": "A bond here is a distance within 0.4 Å of the sum of two covalent radii, or 0.3 Å with H.", "binding": "1 of its N is bonded to 1 Si of the surface.", "bonds_to_the_surface": {"adsorbate N (which had bonds to 2 H and 1 N) to surface Si": {"ang": [1.93], "bond_index_ICOBI": [0.54]}}, "height_of_its_lowest_N_over_the_outermost_Si_ang": 1.84, "its_most_changed_bonds_free_and_adsorbed_ang": {"N–N": [[1.434, 1.457]], "N–H": [[1.011, 1.023], [1.011, 1.022], [1.015, 1.023], [1.015, 1.022]]}, "angles_free_and_adsorbed_deg": {"at its bonded N": [[107.2, 107.5, 111.8], [105.9, 107.3, 107.4]]}, "largest_move_in_the_slab_but_for_H_ang": {"Co": 0.11}, "shortest_distance_to_its_periodic_images_ang": 8.47}, "parts_of_the_energy_eV": {"straining_the_slab": 0.05, "straining_the_adsorbate": 0.15, "joining_the_two_in_those_shapes": -1.72}, "rVV10's_term_within_the_whole_eV": -0.23, "bader_charges_e": {"net_on_the_adsorbate's_atoms": -0.01, "at_its_closest_bonds_before_and_after": {"adsorbate N (which had bonds to 2 H and 1 N)": [-0.69, -0.98], "surface Si": [0.41, 0.86]}}, "dipole_of_the_free_adsorbate_debye": 1.91, "work_function_clean_and_covered_eV": [5.33, 4.66], "vibrations": {"about": "Harmonic and unscaled. The slab is fixed but for atoms bonded to the adsorbate (unless 6.5 or more times as heavy as their partner), so some modes are partly the slab's. The zero-point change is with all of it fixed. The adsorbed list has only modes with over 12% of their kinetic energy on the adsorbate. Modes against the surface are rough, and those under 100 cm⁻¹ aren't listed.", "free_per_cm": [3555, 3549, 3451, 3439, 1686, 1671, 1332, 1302, 1119, 990, 799, 427], "adsorbed_per_cm": [3456, 3423, 3386, 3354, 1662, 1585, 1471, 1273, 1146, 1142, 920, 682, 528, 345, 283, 273, 166, 111], "change_of_zero_point_energy_on_adsorption_eV": 0.09}, "other_relaxed_structures": [{"binding": "1 of its N is bonded to 1 Co of the surface; 1 of its N is bonded to 1 Si of the surface.", "closest_bonds": ["adsorbate N (which had bonds to 2 H and 1 N) to surface Co, 2.08 Å", "adsorbate N (which had bonds to 2 H and 1 N) to surface Si, 2.00 Å"], "energy_from_the_same_zero_eV": -1.2}], "structure": {"about": "In Å, from the slab's nearest atom, with z along the outward normal.", "cell_ang": [[11.259, 0.0, 0.0], [-5.629, 9.75, 0.0], [0.0, 0.0, 25.0]], "adsorbate": ["N -0.01 1.06 2.72", "N -0.01 -0.16 1.93", "H 0.80 1.59 2.37", "H -0.81 1.59 2.37", "H -0.82 -0.71 2.21", "H 0.81 -0.71 2.21"], "nearest_atoms_of_the_slab": ["Si 0.00 0.00 0.00", "Si -1.88 3.25 0.09", "Si 1.88 3.25 0.09", "Co -1.88 1.10 -0.62", "Co 1.88 1.10 -0.62", "Co 0.00 -2.18 -0.66", "Si -1.86 -3.25 0.08", "Si 1.86 -3.25 0.07", "Si -3.75 0.03 0.09", "Si 3.74 0.03 0.09", "Si -1.89 -1.08 -1.34", "Si 1.90 -1.08 -1.33", "Si 0.00 2.20 -1.34"]}}, "as_the_other_functionals_relaxed_it": {"rev-vdW-DF2": {"lattice_longer_by_percent": 0.8, "bond_from_its_N_to_Si_ang": 1.96}, "vdW-DF2": {"lattice_longer_by_percent": 3.1, "bond_from_its_N_to_Si_ang": 2.04}, "RPBE": {"lattice_longer_by_percent": 1.6, "bond_from_its_N_to_Si_ang": 2.01}}, "orbital_levels_from_the_vacuum_eV": {"about": "An empty level within 1.2 eV of the vacuum is left out.", "r²SCAN+rVV10": {"free_adsorbate": {"highest_filled": -6.03}}}, "runs_below": "They are those on the slab with its adsorbate, and any that ran out of memory. The references' had like inputs, and are left out with their warnings. The first steps were stopped after six on purpose, which the DFT code can call a failure.", "run_times": ["relaxations with a learned potential, and not DFT (87 atoms): 12 s on one shared H100.", "search for poses with the learned potential PET-MAD-S 1.6.0 and D3 (87 atoms): 1,371 s on 16 vCPUs (AMD EPYC).", "r²SCAN+rVV10 first steps from several poses in the DFT code, 3 runs (87 atoms): 814 to 1,285 s each on 8 vCPUs (AMD EPYC).", "r²SCAN+rVV10 relaxation, 2 runs (87 atoms): 223 to 242 s each on 8 vCPUs (AMD EPYC).", "r²SCAN+rVV10 forces at displaced structures, for vibrations, in the DFT code (87 atoms): 4,417 s on 8 vCPUs (AMD EPYC).", "r²SCAN+rVV10 single point, 2 runs (87 atoms): 198 to 540 s each on 8 vCPUs (AMD EPYC).", "rev-vdW-DF2 relaxation (87 atoms): 206 s on 8 vCPUs (AMD EPYC).", "rev-vdW-DF2 single point (87 atoms): 56 s on 8 vCPUs (AMD EPYC).", "vdW-DF2 relaxation (87 atoms): 307 s on 8 vCPUs (AMD EPYC).", "vdW-DF2 single point (87 atoms): 125 s on 8 vCPUs (AMD EPYC).", "RPBE relaxation (87 atoms): 126 s on 8 vCPUs (AMD EPYC).", "RPBE single point (87 atoms): 61 s on 8 vCPUs (AMD EPYC)."]}